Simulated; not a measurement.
{"formula": "Ag2CdSiTeSe3", "space_group": "Cm", "property": "lattice thermal conductivity", "of": {"temperature_K": 300}, "method": {"name": "the phonons' Boltzmann equation with three-phonon, four-phonon and isotope scattering, and wave-like tunnelling between branches, on forces from r²SCAN+rVV10", "program": "The DFT code, phono3py 4.13 and FourPhonon 1.3, with our own scripts for the force constants", "known_error": "In our tests near 300 K, some in PBEsol, crystals that were too anharmonic for this method or had imaginary modes came out at 0.3 to 4 times the measured value."}, "notes": ["Te and Se are ordered here on sites with like surroundings, over which a real sample may mix them at random. The conductivity is the ordered model's. Scattering by disorder is left out, so the disordered alloy's may be several times lower, above all where it mixes unlike masses.", "An element's sites are numbered in the order in which the structure lists them.", "Wavevectors q are in the reciprocal axes of the conventional cell.", "The values leave out spin–orbit coupling.", "The remaining notes are on the crystal's structure and ground state.", "r²SCAN+rVV10 puts Cu's and Ag's filled d levels too high, so such a compound's gap is typically 0.6 to 1.1 eV too narrow, and can close."], "caution": "Some of these results are doubtful; see the notes after them.", "structure": {"cell": {"a": 8.453, "b": 8.272, "c": 7.328, "beta": 124.04}, "sites": [["Ag", "4b", 0, 0.2284, 0], ["Cd", "2a", 0.4725, 0, 0.4823], ["Si", "2a", 0.965, 0, 0.4795], ["Te", "2a", 0.3234, 0, 0.7419], ["Se", "2a", 0.8543, 0, 0.7006], ["Se", "4b", 0.3675, 0.2787, 0.2518]], "relaxed_in": "r²SCAN+rVV10", "starting_structure": "a calculated one from the Open Quantum Materials Database"}, "values": {"conductivity_W_per_m_K": null}, "ground_state": {"method": "r²SCAN+rVV10", "program": "dft", "energy_above_hull_meV_per_atom": 62, "magnetic_order": "none"}, "notes_on_the_results": {"notes": ["The conductivity isn't settled, since at 300 K the calculated widths of its phonons are on average 12.0% of their frequencies, and we trust this perturbation theory only up to 8%. Without four-phonon scattering, whose calculated rates are unsure once they are so high, the mean width would be 7.8%. The fitted force constants give no imaginary phonon.", "The solution itself came to 0.35 W/(m K), as a mean over directions. That and the figures below may be far off, and count as no values. In our tests, crystals that were too anharmonic mostly came out at 0.4 to 0.9 times their measured conductivities, but CuI at 4 times. The force constants were fitted to the forces in 178 randomly displaced supercells, with Born charges found by perturbation theory with r²SCAN.", "By direction, the solution came to 0.36 W/(m K) along a, 0.40 along b and 0.30 along c, and its principal values are 0.29, 0.36 and 0.40. The lowest lies 5° from the normal to a and b.", "The heat capacity is 1.47 MJ/(m³ K). In displacements as large as classical thermal motion's, the cubic forces are 22% of the harmonic ones. The strongest bonds set that figure, which says little of a loosely held atom. Over all the modes, most of which carry little heat, the phonons' widths are on average 12.0% of their frequencies, and would be 7.8% without four-phonon scattering. Four-phonon collisions make 32% of the scattering of those that carry the heat.", "Half of the heat is carried by phonons below 34 cm⁻¹, and nine tenths below 91, in a spectrum that reaches 418 and whose widest gap runs from 206 to 354. Half is carried by free paths of over 2.0 nm, in modes that hold 2.1% of the heat capacity. Half is carried by phonons that are faster than 1.1 km/s, and half by those that live longer than 1.6 ps. These medians follow whichever modes still carry the heat, so more scattering can raise them.", "By frequency, in steps of 20 cm⁻¹ from zero, the shares of the heat are 33, 22, 12, 16, 8, 1, 2, 1 and 2%, with 4% above 180. By branch, counted from the lowest at each wavevector, the first 6 carry 15, 24, 8, 3, 4 and 8%, and the other 18 together 37%.", "These are the 8 modes with the largest shares of the heat on this mesh of 1,458 wavevectors, each with its number of equivalent wavevectors, its frequency, speed and lifetime, and their joint share: branch 1 at q = (0, 1/9, 0), ×2, 5 cm⁻¹, 1.1 km/s, 140 ps, 4.0%; branch 2 at q = (0, 1/9, 0), ×2, 9 cm⁻¹, 2.0 km/s, 27 ps, 2.6%; branch 2 at q = (1/9, 0, 0), ×2, 8 cm⁻¹, 1.5 km/s, 34 ps, 2.2%; branch 2 at q = (1/9, 1/9, 0), ×4, 12 cm⁻¹, 1.5 km/s, 14 ps, 1.4%; branch 2 at q = (1/9, 1/9, −1/9), ×4, 12 cm⁻¹, 1.5 km/s, 13 ps, 1.4%; branch 2 at q = (1/9, 0, −1/9), ×2, 7 cm⁻¹, 1.3 km/s, 28 ps, 1.4%; branch 1 at q = (0, 1/9, 1/9), ×4, 10 cm⁻¹, 1.5 km/s, 13 ps, 1.3%; branch 1 at q = (1/9, 0, −1/9), ×2, 6 cm⁻¹, 1.1 km/s, 32 ps, 1.2%. The modes nearest Γ also stand for the longer waves that the mesh misses, so their shares, and those of the lowest frequencies, depend on the mesh. The four-phonon rates are sampled at random, so the lifetime and share of a mode that is scattered mostly that way can be far off.", "It would be 33% higher without four-phonon scattering, 1% higher with one isotope of each element, and the same by relaxation times, which treat every collision as resisting the flow. Tunnelling between modes gives 47% of it, or 0.16 W/(m K), which is left out of the shares of the heat above. Our own correction for the longest sound waves, which phono3py's mesh samples poorly, gives 5% of the conductivity. In grains of 100 nm, whose walls scatter every phonon, it is 0.33 W/(m K), or 94% as much. Of the heat in those grains, tunnelling aside, half is carried below 40 cm⁻¹ and nine tenths below 94, and the lowest three branches carry 43%. With the bulk crystal's tunnelling, the conductivity within such a grain is 0.35 W/(m K) along a, 0.37 along b and 0.29 along c. Tunnelling isn't calculated again for the mean values without four-phonon scattering, with one isotope of each element and in grains, but is held at 0.16 W/(m K).", "By the fitted force constants, the lowest optical mode at Γ is 22 cm⁻¹, moving the atoms mostly along b, with 35% of its kinetic energy on Cd, 32% on Ag and 25% on Se (23% on Se2); and the lowest mode of the waves that double the cell, at q = (1/2, 1/2, 1/2), is 13 cm⁻¹, with 53% of its kinetic energy on Ag, 17% on Te, 16% on Se (11% on Se2) and 13% on Cd. Under 40 cm⁻¹ the fit can be off by tens of cm⁻¹, and can hide a weak instability.", "At 300 K its phonons are strongly damped. Heat then also shifts their frequencies, which is left out, and can change the value by a third or more.", "A separate calculation of its harmonic spectrum, by frozen waves, found no imaginary mode at its own wavevectors."]}, "run_times": {"this_property": ["Drawing of randomly displaced supercells: 1 s on 4 vCPUs (AMD EPYC).", "r²SCAN+rVV10 single point, 138 runs: from 11 s (32 atoms, 9 k-points) to 34 s (40 atoms, 16 k-points) on 16 vCPUs (AMD EPYC), summing to 39 min.", "r²SCAN+rVV10 single point, 44 runs (24 atoms): from 28 s (9 k-points) to 45 s (12 k-points) on 4 vCPUs (AMD EPYC), summing to 26 min.", "r²SCAN DFPT permittivity and Born charges with their ground state (8 atoms, 180 k-points, further k-points of its own for the field's response): 2.5 min on 16 vCPUs (AMD EPYC).", "phono3py and FourPhonon, phonon Boltzmann transport with three-phonon scattering and randomly sampled four-phonon processes, after a fit of force constants to given forces (8 atoms, 1,458 three-phonon q-points): 6.2 min on 16 vCPUs (Intel Xeon).", "Together these used 14 vCPU-hours."]}}